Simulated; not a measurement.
{"formula": "FeRhPd2", "space_group": "Pmmn", "property": "orbital make-up of the electronic states", "method": {"name": "r²SCAN, with Löwdin's projections of the states", "program": "our DFT code", "known_error": "In our tests on 61 crystals, our DFT code and VASP agreed within 0.05 eV on a centre and 1 point on a share nine times in ten, but another choice of orbitals often changes a share by 10 to 60% of itself, and typically moves a centre by 0.1 eV, or by 0.3 for an early metal's d and 0.7 for a metal's p."}, "notes": ["Our DFT code projects the states on free atoms' orbitals, made orthogonal by Löwdin's method, and our own script averages over energy, so counts and shares are approximate.", "A shell's centre is the mean energy of the middle 80% of its filled states, over all its element's atoms, and its marks are the means around their 10% and 90% points. Its count includes its share of the bonds, so a formally empty shell has one too.", "Energies are from the Fermi level, and states are counted down to −12 eV. A shell may have gaps between its marks, so its centre is a mean and needn't be a level. Weight in a distant band can pull a mark far out, and the centre too.", "Densities of states are of both spins, and are converged to about 5%, except beside narrow peaks and in dips. Those at the Fermi level are averaged over about 0.1 eV, so beside a steep edge they take in its tail.", "The rest of the states lies in shells that aren't named, such as most elements' outer s, or in no orbital, as between the atoms. Most metals' empty p shells aren't projected on, so their neighbours' counts and shares take in part of that weight.", "The remaining notes are on the crystal's structure and ground state.", "r²SCAN puts the magnetic metals Cr, Fe and Co too low in energy beside many of their compounds, so one that has been made can seem unstable, most of all where that element is among its competing phases.", "r²SCAN can give a metal moments that are too large, or that the real one lacks, and can choose the wrong order."], "caution": "The crystal's structure or ground state is in some doubt; see the notes after the results.", "structure": {"origin_choice": 2, "cell": {"a": 4.397, "b": 5.395, "c": 4.774}, "sites": [["Fe", "2a", 0.25, 0.25, 0.1582], ["Rh", "2b", 0.25, 0.75, 0.1598], ["Pd", "4e", 0.25, 0.001, 0.6665]], "relaxed_in": "r²SCAN", "starting_structure": "a calculated one from the Alexandria database"}, "values": {"filled_shells": {"Fe 3d": {"electrons_per_atom": 6.4, "centre_eV": -3.65, "lower_mark_eV": -5.4, "upper_mark_eV": -1.0}, "Rh 4d": {"electrons_per_atom": 8.3, "centre_eV": -2.59, "lower_mark_eV": -5.1, "upper_mark_eV": -0.7}, "Pd 4d": {"electrons_per_atom": 9.3, "centre_eV": -3.3, "lower_mark_eV": -5.3, "upper_mark_eV": -1.1}}, "states_at_the_fermi_level_per_eV_per_atom": 0.64, "mean_states_per_eV_per_atom_in_ranges_from_the_fermi_level": {"−1.5 to 0 eV": 1.16, "−0.3 to 0 eV": 0.42, "0 to 0.3 eV": 0.85, "0 to 1.5 eV": 0.94}, "shares_at_the_fermi_level_percent": {"Rh 4d": 36, "Pd 4d": 34, "Fe 3d": 16, "the rest": 15}, "states_at_the_fermi_level_per_eV_per_atom_of_its_element": {"Fe 3d": 0.4, "Rh 4d": 0.92, "Pd 4d": 0.43}}, "ground_state": {"method": "r²SCAN", "program": "our DFT code", "energy_above_hull_meV_per_atom": 74, "magnetic_order": "ferromagnetic"}, "notes_on_the_results": {"notes": ["Within 1.5 eV of the Fermi level the density of states, per eV and atom and averaged over about 0.1 eV, is highest (1.65) at −0.95 eV. Within 1.5 eV of the Fermi level it is lowest (0.40) at −0.15 eV.", "The remaining notes are on the crystal's structure and ground state.", "The ground state leaves out spin–orbit coupling, which is strong on Rh, and can change or remove the moments, and with them the order and any gap."]}, "run_times": {"this_property": ["Our DFT code, r²SCAN single point with density of states (8 atoms, 448 k-points, 2,520-point k-mesh for the density of states, spin-polarised): 47 s on 16 vCPUs (AMD EPYC)."]}}